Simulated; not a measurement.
{"material": "amorphous SiO₂/largely crystalline HfO₂ with an oxide layer of V, at 3.6×10¹⁴ cations/cm²", "family": "thinner and thicker dipole layers between amorphous silica and largely crystalline hafnia", "design": {"dopant": "V", "codopant": null, "share": 50, "cations": 4}, "added_cations_1e14_per_cm2": {"V": 3.63}, "method": "Learned potentials made this structure. NEP89 quenched the two films, and PET-MAD relaxed them, and then, with every mass set to 25 u, melted the middle of the stack at 5000 K, held it at 3200 K for 4.5 ps, cooled it to 1400 K in 9 ps and then to 100 K, and relaxed it. r²SCAN at 500 eV (PAW, Γ point, dipole correction) then relaxed it for up to 12 steps, towards 0.12 eV/Å. Atoms tagged 0 stayed where the potentials put them, and those tagged 2 moved as one body. The undoped stacks' and crystalline oxides' values were calculated beforehand in the DFT code, with the same PAW files. A threshold shift is the vacuum step of a blank, which is the same stack with a layer of HfO₂, less this stack's. The blank's layer has as many cations as this one. What HSE06 adds to the blank is taken from a blank with eight. No cell was tested for whether bonds still join the silica to the hafnia.", "check_against_measurements": "At this dose the method failed its check. With La, Al and Y, mean shifts from the blank were 0.165 V off, where predicting no shift gives 0.166, though the three came out in the measured order. From the stack with no layer, which wasn't the check's zero, they were 0.05 V off. The measured values were interpolated or scaled from other doses, and the other elements and quantities are unchecked at this one. No measured shift was compared for V.", "limits": "There is no silicon channel, gate metal or fixed charge, and the layer was put at the interface by hand. The potentials have no explicit long-range electrostatics. PET-MAD's energies favour large dipoles more than r²SCAN's do, so it probably exaggerates differences between layers. The slab's free faces can set its gap. The melt's height is fixed by an assumed volume for each oxide, which the added thickness mostly repeats.", "note": "This is one small glass. Its step scatters from glass to glass by 0.6 to 1.2 V, depending on the layer, so only the mean of many is a prediction. A state's shares are as the DFT code divides it among the atoms, and another division would give other shares.", "zero_of_the_shifts": "The blank only adds HfO₂ to HfO₂, which should shift nothing, yet its vacuum step lies 0.21 ± 0.05 V from that of the stack with no layer, for an unknown cause. So the zero of these shifts is unsure by about that much, and those from the blank were mostly more negative than the measured ones. This layer's mean shift is negative from the blank and positive from the stack with no layer, so the calculation doesn't show which way it moves a threshold.", "threshold_shift_of_all_cells_V": {"mean": -0.183, "standard_error": 0.064, "cells": 127, "mean_from_the_stack_with_no_layer": 0.032}, "r2SCAN": {"vacuum_step_hafnia_less_silica_eV": -1.456, "slab_gap_eV": 2.487, "highest_filled_state_shares": {"O": 0.95, "Si": 0.0, "Hf": 0.05, "V": 0.0}, "lowest_empty_state_shares": {"O": 0.27, "Si": 0.0, "Hf": 0.04, "V": 0.69}, "threshold_shift_V": -0.156, "largest_force_left_eV_per_angstrom": 0.078, "dopants": {"V": {"effective_coordination_number": 3.79, "oxygen_bond_angstrom": 1.719, "share_of_its_oxygens_on_Si": 0.31, "share_of_its_oxygens_on_Hf": 0.69}}, "Si_O_Si_bridges": 47, "oxygens_on_one_Si": 4, "O_O_bonds": 0}, "structure_from_the_learned_potentials": {"cell_angstrom": [10.5, 10.5, 28.0], "elements": "O O O O O O Si O O O O Si O Si O O O O O O Si Si O O O Si O O Si Si O O Si O O O Si Si O O O Si O Si O Si O O O O O Si Si Si O O Si Si O Si O Si O Si O O O Si O O O Si O Hf Hf O O Hf O Hf Hf O O Hf O O Hf O O O O O Hf Hf Hf O O O O O O Hf O Hf O O O Hf O Hf O Hf Hf Hf O O Hf O O O O O O Hf O O O O O O O O Hf O O O Hf Hf O O Hf Hf O O V V O V O O V O O O O O O O", "tags": "01110010100100101010101110010100001011001011010001100111001001001101110112221122112222222111111122212222122211122111112121111222112112212122211111111111111111", "positions_angstrom": [[5.513, 0.102, 5.399], [9.583, 0.641, 9.65], [0.222, 6.445, 11.843], [6.389, 7.124, 10.098], [1.048, 9.253, 6.163], [4.401, 6.578, 8.288], [4.324, 3.652, 9.499], [0.268, 1.223, 5.358], [5.508, 1.029, 12.31], [9.171, 1.807, 7.344], [7.974, 6.078, 5.23], [4.507, 2.316, 12.148], [6.774, 4.021, 6.208], [9.333, 6.546, 7.972], [8.022, 0.326, 11.868], [2.059, 8.61, 8.477], [9.6, 8.856, 10.926], [5.366, 3.629, 8.29], [9.388, 6.616, 9.587], [2.837, 3.448, 8.85], [5.18, 7.653, 9.186], [8.251, 4.642, 6.009], [4.481, 4.977, 10.432], [8.126, 6.976, 11.967], [4.921, 3.812, 12.711], [6.03, 10.327, 8.414], [4.247, 4.987, 6.246], [6.334, 0.115, 9.953], [10.263, 1.562, 8.497], [2.471, 8.04, 9.953], [8.074, 7.434, 7.417], [4.642, 2.486, 5.991], [9.298, 1.867, 5.724], [9.106, 3.44, 5.287], [10.362, 0.719, 12.19], [2.879, 0.58, 5.898], [6.461, 10.463, 11.559], [1.617, 5.753, 11.329], [4.71, 0.629, 7.873], [7.489, 8.835, 5.303], [2.979, 2.2, 12.736], [4.408, 0.924, 6.283], [2.038, 6.468, 9.933], [1.483, 1.337, 12.347], [7.22, 0.104, 7.36], [4.452, 5.241, 12.042], [5.75, 8.758, 8.176], [9.016, 5.047, 7.398], [2.831, 7.26, 6.342], [1.659, 1.686, 10.731], [1.87, 8.528, 11.369], [1.318, 0.357, 6.279], [1.547, 7.996, 7.069], [1.592, 3.086, 9.882], [2.915, 5.777, 12.362], [1.363, 4.198, 11.027], [7.268, 7.373, 5.984], [4.265, 6.544, 6.666], [6.248, 8.928, 12.047], [5.257, 3.793, 6.677], [1.049, 0.831, 7.816], [6.572, 7.364, 11.695], [5.643, 7.14, 6.023], [7.098, 10.354, 5.748], [4.504, 2.421, 10.527], [4.06, 8.297, 10.159], [0.276, 7.023, 7.352], [9.426, 10.455, 11.096], [2.579, 1.947, 18.508], [0.235, 3.004, 9.027], [8.124, 0.929, 5.086], [9.482, 7.229, 11.093], [2.237, 10.486, 12.984], [0.545, 1.944, 22.483], [0.546, 7.199, 22.481], [5.798, 3.097, 22.905], [4.377, 1.321, 14.553], [5.934, 3.454, 17.727], [9.3, 8.348, 22.906], [9.297, 9.784, 21.377], [0.786, 0.668, 18.782], [2.208, 0.362, 15.736], [2.291, 8.346, 22.907], [7.545, 7.2, 22.486], [7.545, 0.694, 20.897], [4.045, 0.694, 20.895], [2.296, 4.533, 21.385], [5.796, 8.348, 22.914], [9.296, 5.906, 22.855], [5.834, 4.802, 19.242], [5.797, 7.231, 18.942], [0.058, 7.521, 16.345], [5.799, 8.629, 17.451], [2.497, 8.741, 16.648], [7.348, 0.809, 18.85], [9.032, 4.698, 19.147], [7.549, 3.421, 21.09], [4.046, 5.946, 20.9], [0.549, 5.937, 20.902], [1.973, 7.224, 18.14], [0.547, 3.411, 21.092], [4.045, 7.196, 22.486], [5.793, 0.656, 22.851], [2.295, 9.781, 21.376], [5.669, 2.08, 19.239], [0.546, 8.661, 21.083], [2.299, 5.904, 22.856], [5.797, 4.537, 21.38], [4.004, 9.848, 17.329], [4.121, 0.725, 18.804], [5.71, 9.534, 15.401], [5.795, 9.785, 21.382], [9.3, 4.535, 21.384], [7.612, 6.157, 18.722], [7.635, 7.652, 17.198], [4.15, 7.371, 17.034], [9.227, 3.702, 17.278], [5.788, 9.922, 19.212], [2.294, 3.093, 22.913], [0.466, 4.989, 17.173], [4.046, 3.419, 21.095], [0.731, 9.666, 17.469], [2.455, 4.785, 19.234], [4.086, 6.033, 18.663], [2.51, 2.992, 15.738], [9.295, 0.654, 22.85], [4.047, 8.668, 21.097], [0.545, 0.687, 20.898], [7.389, 10.129, 17.252], [7.216, 1.241, 14.591], [7.545, 5.947, 20.902], [7.827, 2.41, 17.848], [9.188, 9.12, 17.155], [9.296, 3.096, 22.91], [5.794, 5.906, 22.854], [2.404, 10.085, 19.352], [7.546, 1.95, 22.479], [9.305, 1.28, 14.376], [7.545, 8.668, 21.095], [2.294, 0.652, 22.848], [4.045, 1.946, 22.481], [2.067, 3.654, 17.653], [9.469, 10.314, 15.561], [0.196, 8.808, 13.512], [1.738, 8.814, 13.177], [2.582, 1.628, 14.769], [9.597, 7.328, 18.693], [5.784, 0.7, 15.362], [4.119, 4.4, 17.355], [0.913, 1.934, 13.841], [0.386, 6.684, 17.75], [7.384, 4.825, 17.124], [5.522, 6.388, 12.462], [5.4, 1.572, 16.875], [9.314, 2.885, 15.434], [9.282, 10.35, 19.035], [2.52, 8.296, 14.67], [0.245, 2.469, 17.933]]}, "structure_after_r2SCAN": {"cell_angstrom": [10.5, 10.5, 28.0], "elements": "O O O O O O Si O O O O Si O Si O O O O O O Si Si O O O Si O O Si Si O O Si O O O Si Si O O O Si O Si O Si O O O O O Si Si Si O O Si Si O Si O Si O Si O O O Si O O O Si O Hf Hf O O Hf O Hf Hf O O Hf O O Hf O O O O O Hf Hf Hf O O O O O O Hf O Hf O O O Hf O Hf O Hf Hf Hf O O Hf O O O O O O Hf O O O O O O O O Hf O O O Hf Hf O O Hf Hf O O V V O V O O V O O O O O O O", "tags": "01110010100100101010101110010100001011001011010001100111001001001101110112221122112222222111111122212222122211122111112121111222112112212122211111111111111111", "positions_angstrom": [[5.513, 0.102, 5.399], [9.639, 0.641, 9.67], [0.253, 6.453, 11.846], [6.431, 7.107, 10.059], [1.048, 9.253, 6.163], [4.401, 6.578, 8.288], [4.34, 3.634, 9.524], [0.268, 1.223, 5.358], [5.662, 1.033, 12.308], [9.171, 1.807, 7.344], [7.974, 6.078, 5.23], [4.691, 2.383, 12.27], [6.774, 4.021, 6.208], [9.333, 6.546, 7.972], [8.109, 0.311, 11.834], [2.059, 8.61, 8.477], [9.731, 8.882, 10.98], [5.366, 3.629, 8.29], [9.412, 6.653, 9.585], [2.837, 3.448, 8.85], [5.202, 7.639, 9.174], [8.251, 4.642, 6.009], [4.453, 5.015, 10.394], [8.171, 7.01, 11.944], [5.074, 3.95, 12.667], [6.03, 10.327, 8.414], [4.247, 4.987, 6.246], [6.379, 0.141, 9.927], [10.263, 1.562, 8.497], [2.505, 8.045, 9.945], [8.074, 7.434, 7.417], [4.642, 2.486, 5.991], [9.298, 1.867, 5.724], [9.106, 3.44, 5.287], [10.449, 0.827, 12.208], [2.879, 0.58, 5.898], [6.562, 10.47, 11.515], [1.646, 5.765, 11.328], [4.71, 0.629, 7.873], [7.489, 8.835, 5.303], [3.051, 2.37, 12.588], [4.408, 0.924, 6.283], [2.053, 6.481, 9.931], [1.596, 1.431, 12.257], [7.22, 0.104, 7.36], [4.491, 5.305, 11.995], [5.75, 8.758, 8.176], [9.016, 5.047, 7.398], [2.831, 7.26, 6.342], [1.708, 1.705, 10.647], [1.942, 8.548, 11.373], [1.318, 0.357, 6.279], [1.547, 7.996, 7.069], [1.585, 3.12, 9.847], [2.942, 5.791, 12.359], [1.359, 4.216, 11.01], [7.268, 7.373, 5.984], [4.265, 6.544, 6.666], [6.306, 8.945, 11.987], [5.257, 3.793, 6.677], [1.049, 0.831, 7.816], [6.621, 7.389, 11.647], [5.643, 7.14, 6.023], [7.098, 10.354, 5.748], [4.636, 2.472, 10.6], [4.095, 8.285, 10.155], [0.276, 7.023, 7.352], [9.529, 10.481, 11.131], [3.087, 2.498, 18.288], [0.217, 3.019, 9.014], [8.124, 0.929, 5.086], [9.54, 7.259, 11.092], [2.371, 10.603, 12.836], [1.084, 2.531, 22.308], [1.084, 7.786, 22.306], [6.337, 3.684, 22.73], [4.66, 2.038, 14.163], [6.457, 4.021, 17.491], [9.838, 8.936, 22.731], [9.835, 10.371, 21.203], [1.29, 1.232, 18.6], [2.721, 0.898, 15.56], [2.829, 8.933, 22.733], [8.084, 7.787, 22.312], [8.084, 1.282, 20.722], [4.583, 1.282, 20.72], [2.834, 5.12, 21.21], [6.334, 8.935, 22.739], [9.834, 6.493, 22.68], [6.354, 5.356, 19.042], [6.316, 7.81, 18.793], [0.429, 7.984, 16.307], [6.294, 9.195, 17.304], [2.972, 9.277, 16.551], [7.876, 1.371, 18.684], [9.601, 5.322, 18.95], [8.088, 4.008, 20.915], [4.584, 6.533, 20.725], [1.087, 6.524, 20.727], [2.376, 7.82, 18.036], [1.086, 3.999, 20.918], [4.584, 7.784, 22.311], [6.331, 1.244, 22.677], [2.833, 10.369, 21.201], [6.161, 2.621, 18.946], [1.084, 9.248, 20.908], [2.837, 6.491, 22.681], [6.336, 5.124, 21.206], [4.524, 10.413, 17.153], [4.607, 1.267, 18.633], [6.142, 10.218, 15.203], [6.334, 10.372, 21.207], [9.838, 5.122, 21.209], [8.124, 6.729, 18.54], [8.104, 8.189, 17.002], [4.615, 7.923, 16.938], [9.751, 4.253, 17.078], [6.29, 10.498, 19.059], [2.832, 3.681, 22.738], [0.998, 5.536, 17.019], [4.584, 4.007, 20.92], [1.209, 10.23, 17.277], [2.981, 5.353, 19.06], [4.625, 6.56, 18.508], [2.758, 3.59, 15.484], [9.833, 1.241, 22.675], [4.585, 9.255, 20.922], [1.084, 1.274, 20.723], [7.864, 10.658, 17.137], [7.556, 1.899, 14.27], [8.083, 6.534, 20.727], [8.34, 2.98, 17.692], [9.661, 9.639, 17.035], [9.834, 3.683, 22.735], [6.332, 6.493, 22.679], [2.914, 10.636, 19.164], [8.084, 2.538, 22.304], [9.614, 1.741, 14.25], [8.083, 9.255, 20.92], [2.833, 1.239, 22.674], [4.583, 2.534, 22.306], [2.583, 4.223, 17.471], [9.839, 10.782, 15.41], [0.447, 8.879, 13.575], [1.965, 8.945, 13.162], [2.828, 2.194, 14.567], [10.011, 7.949, 18.635], [6.118, 1.36, 14.998], [4.616, 4.949, 17.157], [1.115, 2.2, 13.704], [0.806, 7.194, 17.724], [7.917, 5.389, 16.94], [5.531, 6.476, 12.418], [5.858, 2.233, 16.479], [9.759, 3.356, 15.302], [9.802, 10.926, 18.877], [2.874, 8.647, 14.654], [0.743, 3.031, 17.79]]}, "run_times": ["melt and quench of 2 cells with the learned potential PET-MAD, 64 runs (158 atoms): 4,164 to 5,514 s each on 4 vCPUs (AMD EPYC).", "r²SCAN relaxation, 128 runs (158 atoms): 107 to 878 s each on 16 vCPUs (AMD EPYC, Intel Xeon).", "HSE06 single point, 4 runs (158 atoms): 490 to 1,251 s each on 16 vCPUs (AMD EPYC, Intel Xeon)."]}